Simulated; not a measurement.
{"formula": "Rb2KGaBi2", "space_group": "Ibam", "property": "orbital make-up of the electronic states", "method": {"name": "r²SCAN+rVV10, with Löwdin's projections of the states", "program": "our DFT code", "known_error": "In our tests on 61 crystals, our DFT code and VASP agreed within 0.05 eV on a centre and 1 point on a share nine times in ten, but another choice of orbitals often changes a share by 10 to 60% of itself, and typically moves a centre by 0.1 eV, or by 0.3 for an early metal's d and 0.7 for a metal's p."}, "notes": ["Our DFT code projects the states on free atoms' orbitals, made orthogonal by Löwdin's method, and our own script averages over energy, so counts and shares are approximate.", "A shell's centre is the mean energy of the middle 80% of its filled states, over all its element's atoms, and its marks are the means around their 10% and 90% points. Its count includes its share of the bonds, so a formally empty shell has one too.", "Energies are from the valence-band top, and states are counted down to −17 eV. A shell may have gaps between its marks, so its centre is a mean and needn't be a level. Weight in a distant band can pull a mark far out, and the centre too.", "The shares of the highest filled and the lowest empty state are means over any states that are degenerate with them. Those within 0.3 eV can differ, since a flatter band nearby can outweigh that state.", "These states are calculated without spin–orbit coupling, which would split Bi 6p and Rb 4p, and could mix or swap the make-up of the band edges.", "The remaining notes are on the crystal's structure and ground state.", "The ground state's two gaps alone don't show whether spin–orbit coupling has inverted the bands.", "Without spin–orbit coupling, the gap in r²SCAN+rVV10 of a compound of Pb, Bi or Po can be far wider than the real one, as it is in PbTe and Bi₂Te₃.", "With spin–orbit coupling a gap in r²SCAN+rVV10 is usually too narrow, unless the bands are inverted, so it needn't be nearer the real one than the gap without."], "caution": "Some of these results are doubtful; see the notes after them.", "values": {"filled_shells": {"Rb 4p": {"electrons_per_atom": 6.0, "centre_eV": -12.23, "lower_mark_eV": -12.3, "upper_mark_eV": -12.1}, "K 3p": {"electrons_per_atom": 6.0, "centre_eV": -14.96, "lower_mark_eV": -15.1, "upper_mark_eV": -14.8}, "Ga 4s": {"electrons_per_atom": 1.2, "centre_eV": -5.67, "lower_mark_eV": -10.0, "upper_mark_eV": -4.8}, "Ga 4p": {"electrons_per_atom": 2.0, "centre_eV": null, "lower_mark_eV": null, "upper_mark_eV": -0.8}, "Bi 6s": {"electrons_per_atom": 1.7, "centre_eV": -9.98, "lower_mark_eV": -10.7, "upper_mark_eV": -7.5}, "Bi 6p": {"electrons_per_atom": 4.1, "centre_eV": -1.1, "lower_mark_eV": -3.8, "upper_mark_eV": -0.2}}, "shares_within_0.3_eV_of_the_valence_band_top_percent": {"Bi 6p": 90, "Ga 4p": 1, "the rest": 8}, "shares_within_0.3_eV_of_the_conduction_band_bottom_percent": {"Bi 6p": 21, "Bi 6s": 18, "Ga 4s": 4, "the rest": 56}, "shares_of_the_highest_filled_state_percent": {"Bi 6p": 95, "the rest": 5}, "shares_of_the_lowest_empty_state_percent": {"Bi 6s": 22, "Bi 6p": 9, "Ga 4s": 4, "the rest": 66}}, "structure": {"cell": {"a": 8.327, "b": 15.658, "c": 7.484}, "sites": [["Rb", "8j", 0.2203, 0.3308, 0], ["K", "4a", 0, 0, 0.25], ["Ga", "4b", 0.5, 0, 0.25], ["Bi", "8j", 0.1879, 0.593, 0]], "relaxed_in": "r²SCAN+rVV10", "starting_structure": "a calculated one from the Alexandria database"}, "ground_state": {"method": "r²SCAN+rVV10", "program": "our DFT code", "energy_above_hull_meV_per_atom": 15, "magnetic_order": "none"}, "notes_on_the_results": {"notes": ["Part of Ga 4p lies far down, among the s bands, which pull its lower mark down to −10.2 eV, and can pull its centre too, which comes out at −3.16 eV, so neither is given as a value.", "The highest energy at which Rb 4p holds most of the states is −12.10 eV, and the next band begins 1.30 eV above that. The highest energy at which K 3p holds most of the states is −14.80 eV, and the next band begins 2.45 eV above that.", "At the conduction-band bottom the band is so light that few k-points lie near it, so the shares within 0.3 eV of it may be off by 10 points.", "The rest of the states lies in shells that aren't named, such as most elements' outer s, or in no orbital, as between the atoms. At the conduction-band bottom it is so large that the named shells are a poor description. Most metals' empty p shells aren't projected on, so their neighbours' counts and shares take in part of that weight."]}, "run_times": {"this_property": ["Our DFT code, r²SCAN+rVV10 single point with density of states (12 atoms, 5×5×5 k-mesh, 8×8×8 k-mesh for the density of states): 57 s on 16 vCPUs (Intel Xeon)."]}}